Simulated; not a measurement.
{"title": "C₂H₅* → H* + C₂H₄(g), at the two atoms of one dimer (In–C₂H₅ and bare P) on InP(001)-2×4 with mixed dimers", "sort": "β-hydride elimination", "process": "epitaxy on InP from the vapour, or its doping, pretreatment or contamination", "equation": "C₂H₅* → H* + C₂H₄(g)", "surface": "InP(001)-2×4 with mixed dimers: one In–P dimer on a whole layer of paired In atoms. It is clean but for the reacting site. The site is the two atoms of one dimer (In and P), of which the first bears C₂H₅ and the second nothing. In the equation, * marks a group on the surface.", "series": [{"series": "β-hydride elimination, as the reaction changes (crystal: InP; face: (001)-2×4 with mixed dimers; cover of the other sites: none; site: the two atoms of one dimer; other atom's group: nothing)", "what_changes": "the reaction", "here": "C₂H₅* → H* + C₂H₄(g), at the two atoms of one dimer (In–C₂H₅ and bare P)"}, {"series": "β-hydride elimination, as the crystal changes (reaction: C₂H₅* → H* + C₂H₄(g); face: (001)-2×4 with mixed dimers; cover of the other sites: none; site: the two atoms of one dimer; other atom's group: nothing)", "what_changes": "the crystal", "here": "InP, at the two atoms of one dimer (In–C₂H₅ and bare P)"}, {"series": "β-hydride elimination, as the face changes (reaction: C₂H₅* → H* + C₂H₄(g); crystal: InP; cover of the other sites: none; other atom's group: nothing)", "what_changes": "the face", "here": "(001)-2×4 with mixed dimers, at the two atoms of one dimer (In–C₂H₅ and bare P)"}], "method": {"slab": "The slab has 7 atomic layers, and was built at the bulk's r²SCAN+rVV10 lattice constants. Its lowest two layers are held, as is the underside's ending of H on three dangling bonds in four. The top's reconstruction and cover were chosen, and weren't tested against others. For this record DFT relaxed all but the 56 held atoms of the slab's 131 (In₅₀P₅₀C₂H₂₉), in a periodic cell of 16.65 by 16.65 Å at 90° (2.77 nm²) that is 27.5 Å high.", "dft": "Plane-wave PAW DFT in our DFT code, with a cutoff of 510 eV (around which the plane waves fade out), the single k-point (0.25, 0.25), Gaussian smearing of 0.02 eV and a dipole correction. Each gas is one molecule in a box, at the same cutoff. Structures were converged on r²SCAN+rVV10's own forces, to 0.03 eV/Å unless a doubt says otherwise, by our optimiser, in which a learned potential only chooses the next point. Each energy is then a single point with a search for lower electronic states, magnetic ones included. The values in HSE06-D3(BJ), rev-vdW-DF2 and RPBE are such single points on r²SCAN+rVV10's structures, and not those methods' own minima or saddles. RPBE has no dispersion term, so can put a state that dispersion binds, as it does a large adsorbed molecule, far too high.", "search": "Paths were searched with the potential PET-MAD (PET-MAD-S 1.6, learned from r²SCAN without spin), with D3(BJ) added. From 2 choices of reacting atoms it relaxed 98 poses with the bonds half made, tried to climb from 16 of them to saddles, and drove the bonds from 10 other starts, and found 13 paths, repeats included. The choices were of these sorts: the group's β H atom goes to the In atom that bore the alkyl; the group's β H atom goes to a surface P atom that is bonded to its site. 3 of the lowest paths were then tried in DFT. The record gives one that runs downhill from the gas if there is one, and otherwise the lowest, preferring those without side reactions. Each saddle has a negative curvature in DFT, and was followed down on both sides. A lower path, or another reaction altogether, may exist.", "zero_point_terms": "They are harmonic, from the vibrations of 13 atoms at and around the reacting bonds, with all the others held. Each is for r²SCAN+rVV10's own states, and needn't suit a method whose value is between others.", "warnings": "The optimiser's points go through the program's interface for dynamics, which can warn of a trajectory's energy whenever the search jumps to an unrelated structure. A real change of electronic state at a given structure shows against its single point, and is then listed as a doubt."}, "known_errors": ["Too few measurements were found to check this sort of step. Against 2 barriers to ethylene's leaving from ethyl groups on Si(001), with and without Ge, with zero-point terms added and the lowest of our mechanisms for each, r²SCAN+rVV10 was off by 0.06 eV on average (3% of their mean size), and too high in 1. On the same structures the error was 0.17 eV (9%) in HSE06-D3(BJ), 0.16 eV (8%) in rev-vdW-DF2, 0.59 eV (31%) in RPBE. Both references rest on desorption peaks with an assumed prefactor, and are uncertain by about 15%.", "In 94 random steps of this kind, a second search with two to four times the tries found a path more than 0.1 eV lower, or one with no barrier, in 6, where barriers averaged 1.0 eV. Six slower ones hadn't ended, and neither search can find a mechanism that wasn't among its routes.", "On our structures, mostly of non-metals, VASP's single points repeated 133 of r²SCAN+rVV10's barriers to 0.008 eV on average (1% of their mean size), and 159 reaction energies to 0.012 eV (1%). A finer k-mesh moved such values by under 0.01 eV on average (under 1%), and by 0.17 eV at most.", "Energies are electronic ones, extrapolated to no smearing, with no zero-point, thermal or entropy terms and no spin–orbit coupling. They hold for this slab and coverage, and the slab's size wasn't varied for this case."], "reacting_bonds": {"site_and_mechanism": "the group's β H atom goes to a surface P atom that is bonded to its site", "bonds_to_form": ["H129–P3"], "bonds_to_break": ["C126–H129"], "bonds_free_to_break_or_stay": ["In2–C126", "In2–C125"]}, "outcome": "One saddle was found on the path.", "values": [{"quantity": "barrier", "definition": "The energy of the saddle less that of the surface before the step. The path itself starts 0.05 eV above the latter, and no barrier between those two was calculated.", "eV": {"r²SCAN+rVV10": 0.96, "HSE06-D3(BJ)": 0.99, "rev-vdW-DF2": 1.07, "RPBE": 1.24}, "agreement": "The slab's 3 methods with dispersion span 0.11 eV, or 11% of r²SCAN+rVV10's value.", "zero_point_term_to_add_eV": {"r²SCAN+rVV10": -0.18}}, {"quantity": "reverse barrier", "definition": "The energy of the saddle less that of the path's end.", "eV": {"r²SCAN+rVV10": 0.35, "HSE06-D3(BJ)": 0.35, "rev-vdW-DF2": 0.37, "RPBE": 0.46}, "agreement": "The slab's 3 methods with dispersion span 0.02 eV, or 6% of r²SCAN+rVV10's value.", "zero_point_term_to_add_eV": {"r²SCAN+rVV10": -0.03}}, {"quantity": "reaction energy", "definition": "The energy of the products apart less that of the surface before the step. It's negative where the step releases energy. The surface after was relaxed from this path's end, and may not be in its lowest form.", "eV": {"r²SCAN+rVV10": 0.7, "HSE06-D3(BJ)": 0.69, "rev-vdW-DF2": 0.64, "RPBE": 0.49}, "agreement": "The slab's 3 methods with dispersion agree on the sign, and span 0.06 eV, or 9% of r²SCAN+rVV10's value. RPBE, without dispersion, has the same sign as r²SCAN+rVV10.", "zero_point_term_to_add_eV": {"r²SCAN+rVV10": -0.14}}, {"quantity": "reaction energy before anything leaves", "definition": "The energy of the path's end less that of the surface before the step.", "eV": {"r²SCAN+rVV10": 0.61, "HSE06-D3(BJ)": 0.63, "rev-vdW-DF2": 0.7, "RPBE": 0.79}, "agreement": "The slab's 3 methods with dispersion agree on the sign, and span 0.09 eV, or 15% of r²SCAN+rVV10's value. RPBE, without dispersion, has the same sign as r²SCAN+rVV10.", "zero_point_term_to_add_eV": {"r²SCAN+rVV10": -0.15}}, {"quantity": "desorption energy of what leaves", "definition": "The energy of the products apart less that of the path's end. It includes the surface's relaxation afterwards, and no barrier to it was searched for.", "eV": {"r²SCAN+rVV10": 0.09, "HSE06-D3(BJ)": 0.06, "rev-vdW-DF2": -0.06, "RPBE": -0.3}, "agreement": "The slab's 3 methods with dispersion disagree on the sign, and span 0.15 eV. RPBE, without dispersion, has the opposite sign to r²SCAN+rVV10.", "zero_point_term_to_add_eV": {"r²SCAN+rVV10": 0.0}}], "rate_constants": {"about": "log₁₀ of rates in s⁻¹ over one saddle at one site, by harmonic transition-state theory. Each takes its method's energies, and r²SCAN+rVV10's quantum vibrations of the atoms that the zero-point terms cover, with those under 50 cm⁻¹ raised to that. The spread is that of the methods with dispersion. It isn't the whole error, since tunnelling, other paths, anharmonic motion and the other atoms' entropy are left out. None is given where a barrier is too low for the theory, or from a molecule that the method binds by under 3kT. They haven't been checked against measurements, and aren't rates of growth or etching.", "tables": [{"of": "From the surface before the step over the saddle.", "rates": [{"celsius": 400, "log10_per_second": {"r²SCAN+rVV10": 6.2, "HSE06-D3(BJ)": 6.0, "rev-vdW-DF2": 5.4, "RPBE": 4.1}, "spread_in_decades": 0.8}, {"celsius": 550, "log10_per_second": {"r²SCAN+rVV10": 7.3, "HSE06-D3(BJ)": 7.2, "rev-vdW-DF2": 6.6, "RPBE": 5.6}, "spread_in_decades": 0.7}, {"celsius": 700, "log10_per_second": {"r²SCAN+rVV10": 8.1, "HSE06-D3(BJ)": 8.0, "rev-vdW-DF2": 7.5, "RPBE": 6.7}, "spread_in_decades": 0.6}]}]}, "states": {"about": "All of these are r²SCAN+rVV10's, unless a key names another method. An atom's number is its place in the cell, and a bonded neighbour is any atom within about 1.3 times the sum of the covalent radii, which at a saddle can be a mere contact. Energies count from the surface before the step, with any arriving gas far away. An imaginary wavenumber is from DFT's curvature along a direction that the optimiser's model gave, so its size is a lower limit. Stiff vibrations are the harmonic ones above 1300 cm⁻¹, of the atoms around the reacting bonds alone. Atoms' moments are Hirshfeld's. A slab's gap and edges are those of the whole thin slab at its k-points, surface states and underside included, so they aren't the material's own. Those points omit Γ, so they can overstate even the slab's gap, and serve only to compare states. Where a molecule has no bound empty level, its LUMO is a state of its box. The dipole is the whole cell's, and is positive where its positive end is on top.", "in_order": [{"state": "the surface before the step", "is": "a minimum", "energy_eV": 0.0, "lengths_Å": {"H129–P3": 3.54, "C126–H129": 1.09, "In2–C126": 3.09, "In2–C125": 2.19}, "bonded_neighbours_Å": {"In2": "C125 2.19, P3 2.61, In10 2.96, In11 2.99", "P3": "In14 2.54, In15 2.54, In2 2.61", "C125": "H131 1.09, H130 1.09, C126 1.52, In2 2.19", "C126": "H129 1.09, H128 1.09, H127 1.10, C125 1.52", "H129": "C126 1.09"}, "bader_charges_e": {"In2": 0.67, "P3": -0.83, "C125": -0.3, "C126": 0.05, "H129": -0.02}, "moments_muB": {"cell": 1.0, "In11": 0.16, "In2": 0.14, "In10": 0.12}, "gap_eV": {"r²SCAN+rVV10": 0.28, "HSE06-D3(BJ)": 0.5}, "band_edges_from_the_vacuum_eV": {"r²SCAN+rVV10": {"highest_filled": -4.76, "lowest_empty": -4.48}, "HSE06-D3(BJ)": {"highest_filled": -4.88, "lowest_empty": -4.37}}, "dipole_e_Å": 0.09}, {"state": "the path's start", "is": "a minimum", "energy_eV": 0.05, "lengths_Å": {"H129–P3": 3.37, "C126–H129": 1.09, "In2–C126": 3.1, "In2–C125": 2.19}}, {"state": "the saddle", "is": "a saddle", "energy_eV": 0.96, "lengths_Å": {"H129–P3": 1.54, "C126–H129": 1.63, "In2–C126": 3.13, "In2–C125": 2.32}, "angles_deg": {"C126–H129–P3": 150}, "imaginary_wavenumber_per_cm": 750, "stiff_vibrations_per_cm": [1421, 1441, 1488, 3074, 3106, 3139, 3198], "bonded_neighbours_Å": {"In2": "C125 2.32, P3 2.65, In11 2.83, In10 2.84", "P3": "H129 1.54, In15 2.57, In14 2.57, In2 2.65", "C125": "H130 1.09, H131 1.09, C126 1.44, In2 2.32", "C126": "H128 1.08, H127 1.08, C125 1.44", "H129": "P3 1.54"}, "bader_charges_e": {"In2": 0.57, "P3": -0.59, "C125": -0.24, "C126": -0.09, "H129": -0.08}, "moments_muB": {"cell": 1.0, "C126": 0.36, "P3": 0.2}, "gap_eV": {"r²SCAN+rVV10": 0.76, "HSE06-D3(BJ)": 1.14}, "dipole_e_Å": 0.45}, {"state": "the path's end", "is": "a minimum", "energy_eV": 0.61, "lengths_Å": {"H129–P3": 1.42, "C126–H129": 3.11, "In2–C126": 3.11, "In2–C125": 2.35}, "stiff_vibrations_per_cm": [1450, 1504, 2399, 3082, 3137, 3152, 3229], "bonded_neighbours_Å": {"In2": "C125 2.35, P3 2.73, In11 2.87, In10 2.88", "P3": "H129 1.42, In15 2.60, In14 2.60, In2 2.73", "C125": "H130 1.09, H131 1.09, C126 1.41, In2 2.35", "C126": "H127 1.08, H128 1.08, C125 1.41", "H129": "P3 1.42"}, "bader_charges_e": {"In2": 0.55, "P3": -0.14, "C125": -0.22, "C126": -0.07, "H129": -0.5}, "moments_muB": {"cell": 1.0, "C126": 0.48, "In2": 0.14}, "gap_eV": {"r²SCAN+rVV10": 0.36, "HSE06-D3(BJ)": 0.67}, "dipole_e_Å": 0.37}, {"state": "the surface after the step", "is": "a minimum", "lengths_Å": {"H129–P3": 1.42}, "stiff_vibrations_per_cm": [2395], "bonded_neighbours_Å": {"In2": "P3 2.74, In11 2.88, In10 2.89", "P3": "H129 1.42, In15 2.60, In14 2.60, In2 2.74", "H129": "P3 1.42"}, "bader_charges_e": {"In2": 0.27, "P3": -0.12, "H129": -0.5}, "moments_muB": {"cell": 1.0, "In2": 0.52}, "gap_eV": {"r²SCAN+rVV10": 0.74, "HSE06-D3(BJ)": 0.97}, "band_edges_from_the_vacuum_eV": {"r²SCAN+rVV10": {"highest_filled": -4.07, "lowest_empty": -3.33}, "HSE06-D3(BJ)": {"highest_filled": -4.08, "lowest_empty": -3.11}}, "dipole_e_Å": 0.32}, {"state": "the leaving gas", "is": "a molecule of C₂H₄", "stiff_vibrations_per_cm": [1384, 1473, 1684, 3118, 3137, 3196, 3226], "bonded_neighbours_Å": {"C125": "H130 1.08, H131 1.08, C126 1.32", "C126": "H128 1.08, H127 1.08, C125 1.32"}, "bader_charges_e": {"C125": -0.03, "C126": -0.03}, "homo_lumo_gap_eV": {"r²SCAN+rVV10": 6.24, "HSE06-D3(BJ)": 7.1}}]}, "structures": {"about": "Positions in Å of the reacting groups and the atoms that hold them, with the vacuum along +z. The slab is periodic in its plane, so two bonded atoms may be printed a cell apart. The minima and saddles are r²SCAN+rVV10's.", "the path's start": "In2 8.38 7.07 16.13; P3 8.38 9.69 15.49; In10 6.21 6.27 14.49; In11 10.56 6.31 14.48; In14 6.32 10.35 14.11; In15 10.45 10.32 14.11; C125 8.54 7.03 18.31; C126 9.70 7.87 18.82; H127 9.79 7.83 19.91; H128 10.66 7.53 18.40; H129 9.59 8.92 18.54; H130 7.59 7.38 18.72; H131 8.65 5.98 18.60", "the saddle": "In2 8.39 7.20 16.00; P3 8.39 9.80 15.50; In10 6.19 6.26 14.48; In11 10.60 6.30 14.47; In14 6.29 10.35 14.13; In15 10.50 10.33 14.13; C125 8.39 7.66 18.27; C126 8.40 9.08 18.49; H127 7.49 9.58 18.79; H128 9.32 9.57 18.78; H129 8.40 9.85 17.05; H130 7.49 7.15 18.59; H131 9.29 7.14 18.59", "the path's end": "In2 8.39 7.11 16.16; P3 8.39 9.76 15.53; In10 6.20 6.28 14.50; In11 10.59 6.32 14.49; In14 6.29 10.35 14.11; In15 10.49 10.33 14.10; C125 8.40 7.13 18.51; C126 8.42 8.47 18.95; H127 7.51 9.03 19.06; H128 9.35 9.01 19.05; H129 8.41 10.59 16.68; H130 7.49 6.56 18.69; H131 9.30 6.54 18.68"}, "run_times": ["relaxations with the learned potential PET-MAD and D3(BJ) (131 atoms): 46 s on 8 vCPUs (Intel Xeon).", "search for the step's paths with the learned potential PET-MAD and D3(BJ) (131 atoms): 2,443 s on 16 vCPUs (AMD EPYC).", "r²SCAN+rVV10 relaxation in our DFT code, with the learned potential PET-MAD choosing the steps, 2 runs (125 to 131 atoms): 428 to 664 s each on 16 vCPUs (AMD EPYC).", "r²SCAN+rVV10 single point in our DFT code, with a search for lower electronic states, 5 runs (125 to 131 atoms): 785 to 1,778 s each on 16 vCPUs (Intel Xeon).", "a run of our DFT code that needed more memory, 5 runs (125 to 131 atoms): 545 to 1,081 s each on 16 vCPUs (AMD EPYC, Intel Xeon).", "r²SCAN+rVV10 search for saddles and their ends in our DFT code, with the learned potential PET-MAD choosing the steps (131 atoms): 7,634 s on 32 vCPUs (AMD EPYC 9755).", "r²SCAN+rVV10 relaxation of a molecule in our DFT code, with the learned potential PET-MAD choosing the steps (6 atoms): 63 s on 8 vCPUs (Intel Xeon).", "r²SCAN+rVV10 single point of a molecule in our DFT code, with a search for lower electronic states (6 atoms): 77 s on 8 vCPUs (Intel Xeon).", "rev-vdW-DF2 single point of a molecule in our DFT code, with a search for lower electronic states (6 atoms): 42 s on 8 vCPUs (Intel Xeon).", "RPBE single point of a molecule in our DFT code, with a search for lower electronic states (6 atoms): 23 s on 8 vCPUs (Intel Xeon).", "HSE06-D3(BJ) single point of a molecule in our DFT code, with a search for lower electronic states (6 atoms): 44 s on 8 vCPUs (Intel Xeon).", "rev-vdW-DF2 single point in our DFT code, with a search for lower electronic states (131 atoms): 987 s on 16 vCPUs (Intel Xeon).", "RPBE single point in our DFT code, with a search for lower electronic states (131 atoms): 276 s on 16 vCPUs (AMD EPYC).", "HSE06-D3(BJ) single point in our DFT code, with a search for lower electronic states (131 atoms): 1,204 s on 32 vCPUs (AMD EPYC 9755).", "rev-vdW-DF2 single points on 3 structures in our DFT code, with a search for lower electronic states (131 atoms): 968 s on 16 vCPUs (Intel Xeon).", "RPBE single points on 3 structures in our DFT code, with a search for lower electronic states (131 atoms): 866 s on 16 vCPUs (Intel Xeon).", "HSE06-D3(BJ) single points on 3 structures in our DFT code, with a search for lower electronic states (131 atoms): 3,736 s on 32 vCPUs (Intel Xeon).", "r²SCAN+rVV10 force constants by finite differences in our DFT code, 4 runs (125 to 131 atoms): 2,141 to 8,463 s each on 32 vCPUs (AMD EPYC 9755, Intel Xeon).", "r²SCAN+rVV10 force constants by finite differences in our DFT code (6 atoms): 240 s on 8 vCPUs (Intel Xeon)."]}